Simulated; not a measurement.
{"series": "Permittivity and gap: perovskite BaZrO₃ with 1 M for Zr and 1 interstitial H in 8 formula units, in the lowest arrangement found, stress-free", "what_changes": "M", "about": "These values are gathered from the members' own records, and the series may have further members that aren't given here. A pair of members is compared in the methods that have both. The methods disagree on it if two put it in opposite orders, each by more than any stated margin, and it's otherwise too close to tell if one is within that margin. Signs are counted likewise. A percentage is null where the mean size is within the margin. Agreement between methods doesn't show that they're right.", "quantities": [{"quantity": "1000 over the mean static permittivity", "methods_and_checks": ["DFT in VASP at 0 K, in small ordered cells, from structures that the learned potential PET-MAD proposed. Each functional has its own relaxations. A ferroelectric cell's permittivity is that of one frozen domain. So a dopant or strain that makes it more polar can lower it here, and yet raise it at room temperature, by bringing the Curie point nearer. No such permittivity has a check against measurements. Of the checks against measurements that bear on such cells, r²SCAN+rVV10 passed 2 and missed 1, as the members' records say. It missed the check of changes with doping and alloying. A doped cell is one arrangement in one shape of cell, either of which can decide the sign of a change."], "members": [{"member": "Al", "note": "By formal charges, its ions' shifts give a polarisation in µC/cm² of 1.8 in r²SCAN+rVV10, 2 in PBEsol and 1.5 in the LDA. Its own record lists a doubt.", "r²SCAN+rVV10": 23.6, "PBEsol": 20.6, "LDA": 23.3}, {"member": "Ga", "note": "Its own record lists a doubt.", "r²SCAN+rVV10": 23.7, "PBEsol": 20.8, "LDA": 22.9}, {"member": "In", "note": "By formal charges, its ions' shifts give a polarisation in µC/cm² of 1.4 in r²SCAN+rVV10, 1.3 in PBEsol and 1.1 in the LDA.", "r²SCAN+rVV10": 24.8, "PBEsol": 21.5, "LDA": 24.5}, {"member": "Sc", "r²SCAN+rVV10": 23.6, "PBEsol": 20.6, "LDA": 23.0}, {"member": "Y", "note": "By formal charges, its ions' shifts give a polarisation in µC/cm² of 2.1 in r²SCAN+rVV10, 2.4 in PBEsol and 2.7 in the LDA. Its own record lists a doubt.", "r²SCAN+rVV10": 22.4, "PBEsol": 19.5, "LDA": 22.2}], "agreement": {"margin": 0.4, "all methods": {"on_each_member's_sign": {"agree": 5, "disagree": 0}, "on_each_pair's_order": {"agree": 7, "disagree": 0, "too_close_to_tell": 3}}, "PBEsol against r²SCAN+rVV10": {"on_each_member's_sign": {"agree": 5, "disagree": 0}, "on_each_pair's_order": {"agree": 7, "disagree": 0, "too_close_to_tell": 3}, "mean_difference": -3.02, "mean_absolute_difference_as_percent_of_the_mean_size": 12.8, "mean_absolute_difference_in_changes_between_members_as_percent_of_their_mean_size": 18.4}, "LDA against r²SCAN+rVV10": {"on_each_member's_sign": {"agree": 5, "disagree": 0}, "on_each_pair's_order": {"agree": 7, "disagree": 0, "too_close_to_tell": 3}, "mean_difference": -0.44, "mean_absolute_difference_as_percent_of_the_mean_size": 1.9, "mean_absolute_difference_in_changes_between_members_as_percent_of_their_mean_size": 30.6}}}, {"quantity": "the permittivity between fields of ±1 MV/cm along the most polarisable axis", "methods_and_checks": ["DFT in VASP at 0 K, in small ordered cells, from structures that the learned potential PET-MAD proposed. Each functional has its own relaxations. For such cells it has no check against measurements. A doped cell is one arrangement in one shape of cell, either of which can decide the sign of a change."], "members": [{"member": "Al", "note": "Its own record lists a doubt.", "r²SCAN+rVV10": 42.9, "PBEsol": 52.3, "LDA": 46.7}, {"member": "Ga", "note": "Its own record lists a doubt.", "r²SCAN+rVV10": 44.2, "PBEsol": 52.7, "LDA": 48.6}, {"member": "In", "r²SCAN+rVV10": 45.7, "PBEsol": 54.1, "LDA": 46.6}, {"member": "Sc", "r²SCAN+rVV10": 45.2, "PBEsol": 53.4, "LDA": 46.6}, {"member": "Y", "note": "Its own record lists a doubt.", "r²SCAN+rVV10": 51.9, "PBEsol": 61.0, "LDA": 52.7}], "agreement": {"margin": 1.6, "all methods": {"on_each_member's_sign": {"agree": 5, "disagree": 0}, "on_each_pair's_order": {"agree": 4, "disagree": 0, "too_close_to_tell": 6}}, "PBEsol against r²SCAN+rVV10": {"on_each_member's_sign": {"agree": 5, "disagree": 0}, "on_each_pair's_order": {"agree": 5, "disagree": 0, "too_close_to_tell": 5}, "mean_difference": 8.72, "mean_absolute_difference_as_percent_of_the_mean_size": 19.0, "mean_absolute_difference_in_changes_between_members_as_percent_of_their_mean_size": 15.9}, "LDA against r²SCAN+rVV10": {"on_each_member's_sign": {"agree": 5, "disagree": 0}, "on_each_pair's_order": {"agree": 4, "disagree": 0, "too_close_to_tell": 6}, "mean_difference": 2.26, "mean_absolute_difference_as_percent_of_the_mean_size": 4.9, "mean_absolute_difference_in_changes_between_members_as_percent_of_their_mean_size": 51.8}}}, {"quantity": "the gap, in eV", "methods_and_checks": ["DFT in VASP at 0 K, in small ordered cells, from structures that the learned potential PET-MAD proposed. Each functional has its own relaxations, but for the hybrids and any G₀W₀, which are on the r²SCAN+rVV10 structures. Of the checks against measurements that bear on such cells, HSE06 passed 1 and missed none, as the members' records say. A doped cell is one arrangement in one shape of cell, either of which can decide the sign of a change."], "members": [{"member": "Al", "note": "Its own record lists a doubt.", "r²SCAN+rVV10": 3.56, "PBEsol": 3.1, "LDA": 3.13, "HSE06": 4.58, "dielectric-dependent hybrid": 4.95}, {"member": "Ga", "note": "Its own record lists a doubt.", "r²SCAN+rVV10": 3.67, "PBEsol": 3.2, "LDA": 3.23, "HSE06": 4.7, "dielectric-dependent hybrid": 5.05}, {"member": "In", "r²SCAN+rVV10": 3.69, "PBEsol": 3.21, "LDA": 3.21, "HSE06": 4.71, "dielectric-dependent hybrid": 5.07}, {"member": "Sc", "r²SCAN+rVV10": 3.66, "PBEsol": 3.18, "LDA": 3.22, "HSE06": 4.68, "dielectric-dependent hybrid": 5.02}, {"member": "Y", "note": "Its own record lists a doubt.", "r²SCAN+rVV10": 3.7, "PBEsol": 3.18, "LDA": 3.16, "HSE06": 4.73, "dielectric-dependent hybrid": 5.09}], "agreement": {"margin": 0.02, "all methods": {"on_each_member's_sign": {"agree": 5, "disagree": 0}, "on_each_pair's_order": {"agree": 4, "disagree": 2, "too_close_to_tell": 4}}, "PBEsol against r²SCAN+rVV10": {"on_each_member's_sign": {"agree": 5, "disagree": 0}, "on_each_pair's_order": {"agree": 5, "disagree": 0, "too_close_to_tell": 5}, "mean_difference": -0.482, "mean_absolute_difference_as_percent_of_the_mean_size": 13.2, "mean_absolute_difference_in_changes_between_members_as_percent_of_their_mean_size": 41.9}, "LDA against r²SCAN+rVV10": {"on_each_member's_sign": {"agree": 5, "disagree": 0}, "on_each_pair's_order": {"agree": 4, "disagree": 2, "too_close_to_tell": 4}, "mean_difference": -0.466, "mean_absolute_difference_as_percent_of_the_mean_size": 12.7, "mean_absolute_difference_in_changes_between_members_as_percent_of_their_mean_size": 83.9}, "HSE06 against r²SCAN+rVV10": {"on_each_member's_sign": {"agree": 5, "disagree": 0}, "on_each_pair's_order": {"agree": 7, "disagree": 0, "too_close_to_tell": 3}, "mean_difference": 1.02, "mean_absolute_difference_as_percent_of_the_mean_size": 28.0, "mean_absolute_difference_in_changes_between_members_as_percent_of_their_mean_size": 9.7}, "dielectric-dependent hybrid against r²SCAN+rVV10": {"on_each_member's_sign": {"agree": 5, "disagree": 0}, "on_each_pair's_order": {"agree": 7, "disagree": 0, "too_close_to_tell": 3}, "mean_difference": 1.38, "mean_absolute_difference_as_percent_of_the_mean_size": 37.7, "mean_absolute_difference_in_changes_between_members_as_percent_of_their_mean_size": 22.6}}}]}